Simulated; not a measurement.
{"formula": "ZnWO4", "space_group": "P2_1/c", "property": "Seebeck coefficient against doping and temperature", "of": {"carriers": "holes"}, "method": {"name": "Boltzmann equation at a constant relaxation time, on r²SCAN's bands with spin–orbit coupling", "program": "The DFT code and BoltzTraP2 26.3.1", "known_error": "In our only tests with gaps over 1 eV in r²SCAN, on three oxides and TiCoSb, whose gaps reach 2.2 eV, it fell short of all 14 measured coefficients, typically by a third."}, "notes": ["BoltzTraP2 interpolated the bands from 401 k-points that symmetry leaves distinct, and misses further points near the edges by about 1 meV.", "Each mass is that of one parabolic band with as many holes and the same conductivity or Seebeck coefficient. Those are of the holes alone, and count the undoped crystal's own among them.", "The values without an axis are for grains of all orientations side by side. In so low a symmetry the axes are the conductivity's principal ones, which are found anew at each doping and temperature.", "While one sign of carrier conducts, the coefficient depends on how the relaxation time changes with energy, and not on its length. The second set of values has scattering in proportion to the density of states, which in doped crystals missed measurements by more, nearly always falling short, and sometimes had the wrong sign.", "Doping only moves the Fermi level in the static crystal's bands, which is crude at 10²¹ per cm³. Phonon drag and polarons are left out, and whether the crystal can be so doped or so heated isn't calculated."], "caution": "Some of these results are doubtful; see the notes after them.", "values": {"net_doping_per_cm3": [1e+18, 1e+19, 1e+20, 1e+21], "seebeck_coefficient_microvolt_per_K": {"300 K": [465, 272, 109, 63], "600 K": [578, 382, 204, 109], "900 K": [618, 470, 283, 146]}, "seebeck_coefficient_with_scattering_by_density_of_states_microvolt_per_K": {"300 K": [407, 216, 63, -11], "600 K": [499, 302, 120, 2], "900 K": [518, 364, 174, 29]}, "seebeck_coefficient_by_axis_microvolt_per_K": {"best conducting": {"300 K": [470, 276, 114, 62], "600 K": [585, 388, 209, 110], "900 K": [630, 475, 288, 150]}, "second": {"300 K": [462, 268, 105, 68], "600 K": [574, 378, 201, 109], "900 K": [627, 468, 282, 142]}, "third": {"300 K": [461, 267, 104, 61], "600 K": [570, 374, 196, 105], "900 K": [582, 460, 275, 140]}}, "conductivity_over_relaxation_time_1e18_per_ohm_m_s": {"300 K": [0.034, 0.34, 3.1, 23], "600 K": [0.03, 0.3, 2.8, 21], "900 K": [0.026, 0.25, 2.4, 19]}, "conductivity_over_relaxation_time_by_axis_1e18_per_ohm_m_s": {"best conducting": {"300 K": [0.047, 0.46, 4.4, 35], "600 K": [0.043, 0.43, 4.1, 33], "900 K": [0.038, 0.37, 3.6, 29]}, "second": {"300 K": [0.029, 0.29, 2.6, 18], "600 K": [0.025, 0.24, 2.3, 17], "900 K": [0.021, 0.2, 1.9, 15]}, "third": {"300 K": [0.026, 0.26, 2.3, 15], "600 K": [0.022, 0.21, 2.0, 14], "900 K": [0.019, 0.17, 1.6, 12]}}, "undoped_seebeck_coefficient_microvolt_per_K": {"600 K": -257, "900 K": -216}, "undoped_seebeck_coefficient_with_scattering_by_density_of_states_microvolt_per_K": {"600 K": -127, "900 K": -215}, "undoped_seebeck_coefficient_by_axis_microvolt_per_K": {"best conducting": {"600 K": -428, "900 K": -347}, "second": {"600 K": -474, "900 K": -382}, "third": {"600 K": 906, "900 K": 730}}, "undoped_conductivity_over_relaxation_time_1e18_per_ohm_m_s": {"600 K": 0.00014, "900 K": 0.0091}, "undoped_conductivity_over_relaxation_time_by_axis_1e18_per_ohm_m_s": {"best conducting": {"600 K": 0.00023, "900 K": 0.015}, "second": {"600 K": 0.00014, "900 K": 0.0088}, "third": {"600 K": 5.9e-05, "900 K": 0.0036}}, "undoped_carriers_of_each_sign_per_cm3": {"600 K": 1800000000000000.0, "900 K": 1.3e+17}, "fermi_level_below_the_valence_band_top_eV": {"300 K": [-0.07, -0.01, 0.08, 0.29], "600 K": [-0.21, -0.09, 0.05, 0.27], "900 K": [-0.38, -0.21, -0.02, 0.22]}, "conductivity_mass_in_electron_masses": {"300 K": [0.83, 0.84, 0.91, 1.2], "600 K": [0.95, 0.95, 1.0, 1.3], "900 K": [1.1, 1.1, 1.2, 1.5]}, "seebeck_mass_in_electron_masses": {"300 K": [0.8, 0.81, 0.86, 2.2], "600 K": [0.96, 0.97, 1.1, 2.0], "900 K": [1.3, 1.3, 1.4, 1.9]}, "highest_power_factor_over_relaxation_time_1e10_W_per_m_K2_s": {"300 K": 9.1, "600 K": 25, "900 K": 40}, "doping_at_that_power_factor_per_cm3": {"300 K": 1e+21, "600 K": 1e+21, "900 K": 1e+21}, "seebeck_coefficient_at_that_power_factor_microvolt_per_K": {"300 K": 63, "600 K": 109, "900 K": 146}, "with_a_coefficient_of_at_least_100_microvolt_per_K": {"highest_power_factor_over_relaxation_time_1e10_W_per_m_K2_s": {"300 K": 3.7}, "doping_at_that_power_factor_per_cm3": {"300 K": 7e+19}, "seebeck_coefficient_at_that_power_factor_microvolt_per_K": {"300 K": 128}}, "gap_of_these_bands_eV": 1.08}, "structure": {"cell": {"a": 5.543, "b": 4.673, "c": 5.565, "beta": 112.39}, "sites": [["Zn", "2a", 0, 0, 0], ["W", "2d", 0.5, 0, 0.5], ["O", "4e", 0.1815, 0.1894, 0.3835], ["O", "4e", 0.3667, 0.7208, 0.6833]], "relaxed_in": "r²SCAN", "starting_structure": "a calculated one from the Alexandria database"}, "ground_state": {"method": "r²SCAN", "program": "dft", "energy_above_hull_meV_per_atom": 105, "magnetic_order": "none"}, "notes_on_the_results": {"notes": ["The undoped crystal's own electrons and holes change the coefficient by 10 μV/K or more up to 10¹⁸ per cm³ at 900 K, and the second set's often at heavier doping and lower temperature too. Those values hang on the gap, and on giving electrons and holes the same relaxation time. r²SCAN usually makes a gap too narrow. HSE06 gives these bands a gap of 2.03 eV.", "The bands have a gap of 1.08 eV, against a gap of 1.09 eV without spin–orbit coupling.", "Within 0.3 eV of their top, the valence bands have maxima at the zone-boundary point k = (0.5, 0, 0) (one valley), at the zone-boundary point k = (0, 0.5, 0.5) (one valley, 0.24 eV lower) and at the zone-boundary point k = (0, 0.5, 0.5) (one valley, 0.26 eV lower). Here k is in the reciprocal axes of the conventional cell. Valleys with a barrier of under 15 meV between them count as one.", "The undoped values hang on the gap, and the coefficient above all on the assumption that electrons and holes have the same relaxation time. At 600 K they hold only for a perfect crystal, since a real one's defects can outnumber so few carriers. At 600 K the coefficient can be tens of μV/K off, since the sums count no state over 18 kT from the Fermi level. At 300 K the gap is too wide for the sums to give them.", "The highest power factor is sought among the dopings of 10¹⁷ to 10²¹ per cm³ that give the coefficient the carriers' own sign, and leave the Fermi level within 0.5 eV of the gap. At 300, 600 and 900 K it is still rising at one of those limits. At 300 K its coefficient is under 100 μV/K in size, so the carriers' own conduction of heat would leave a poor thermoelectric.", "The remaining notes are on the crystal's structure and ground state.", "The crystal lies 105 meV per atom above another structure of this formula, a measured one (COD 1520641) in space group P2/c.", "At its size, the gap in r²SCAN is typically 20 to 40% too narrow, by our tests, and can be under half the real one."]}, "run_times": {"this_property": ["r²SCAN+SOC single point with band energies, 3 runs (12 atoms, 64 k-points): from 12 s (bands at 155 k-points) to 27 s (bands at 86 k-points) on 16 vCPUs, summing to 60 s.", "BoltzTraP2, band interpolation and Boltzmann transport (12 atoms, 8 bands, 401 irreducible k-points): 5 s on 4 vCPUs (AMD EPYC).", "BoltzTraP2, band interpolation and search for valleys (12 atoms, 8 bands, 401 irreducible k-points): 3 s on 4 vCPUs (AMD EPYC).", "Together these used 17 vCPU-minutes."]}}